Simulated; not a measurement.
{"formula": "ScOs2", "space_group": "P6_3/mmc", "property": "relaxed structure and ground state", "method": {"name": "revPBE", "program": "dft", "in_general": "The crystal is relaxed with density functional theory in a plane-wave PAW code, using revPBE, a GGA functional, with spin. DFT starts from a learned potential's guess (PET-MAD or PET-OMat) where that lies near the starting structure, and from the starting structure too where the guess goes far. A few collinear magnetic orders are tried wherever a moment survives, and the relaxation keeps the starting symmetry unless such an order lowers it. All this is at 0 K, for perfectly ordered crystals, without zero-point energy, spin–orbit coupling, a Hubbard U or long-range dispersion forces."}, "values": {"volume_Å3_per_atom": 16.94, "density_g_per_cm3": 13.9, "formation_energy_eV_per_atom": -0.376, "band_gap_eV": 0.0, "magnetic_order": "none"}, "structure": {"cell": {"a": 5.234, "c": 8.57}, "sites": [["Sc", "4f", "1/3", "2/3", 0.067], ["Os", "2a", 0, 0, 0], ["Os", "6h", 0.8265, 0.653, 0.25]], "relaxed_in": "revPBE", "starting_structure": "a calculated one from the Materials Project", "before_relaxation": {"space_group": "P6_3/mmc", "cell": {"a": 5.177, "c": 8.597}, "sites": [["Sc", "4f", "1/3", "2/3", 0.067], ["Os", "2a", 0, 0, 0], ["Os", "6h", 0.8272, 0.6544, 0.25]]}}, "notes_on_the_results": {"notes": ["Relaxed ScOs₂: space group P6_3/mmc, 12 atoms in the primitive cell, 16.94 Å³ per atom, 13.90 g/cm³", "Neighbours: Sc has 12 Os (6 at 3.05 and 6 at 3.08 Å) and 4 Sc (1 at 3.14 and 3 at 3.23 Å). Os1 has 6 Os at 2.66 Å and 6 Sc at 3.08 Å [icosahedron]. Os2 has 6 Os (2 at 2.51, 2 at 2.66 and 2 at 2.72 Å) and 6 Sc (4 at 3.05 and 2 at 3.08 Å) [icosahedron].", "Formation energy: −0.376 eV per atom, from hcp Sc (space group P6_3/mmc, ferromagnetic in revPBE, unlike the real metal) and hcp Os (space group P6_3/mmc).", "Magnetism: no moments. No lower state came from starting with parallel or opposed spins.", "Band gap (revPBE): none, so it is a metal. The density of states at the Fermi level, averaged over about 0.1 eV, is 0.97 per eV per atom."]}, "run_times": {"this_calculation": ["revPBE single point, 16 runs (12 atoms): from 5 s (196 k-points, light settings) to 31 s (196 k-points, spin-polarised, light settings) on 4 vCPUs (AMD EPYC), summing to 3.5 min.", "revPBE single point, 2 runs (24 atoms, 96 k-points, spin-polarised, light settings): 13 to 42 s each on 16 vCPUs.", "revPBE relaxation (12 atoms, 245 k-points, 6 steps): 10 s on 4 vCPUs (AMD EPYC).", "revPBE relaxation (12 atoms, 600 k-points, 4 steps): 33 s on 16 vCPUs (Intel Xeon).", "revPBE single point with band energies (12 atoms, 320 k-points, bands at 125 k-points): 17 s on 4 vCPUs (AMD EPYC).", "Together these used 39 vCPU-minutes."]}}